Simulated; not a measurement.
{"series": "Responses to fields and strains: AlN with 13 Sc on cation sites, in a cell of 48 formula units, as a film", "what_changes": "the strain", "about": "These values are gathered from the members' own records, and the series may have further members that aren't given here. A pair of members is compared in the methods that have both. The methods disagree on it if two put it in opposite orders, each by more than any stated margin, and it's otherwise too close to tell if one is within that margin. Signs are counted likewise. A percentage is null where the mean size is within the margin. Agreement between methods doesn't show that they're right.", "quantities": [{"quantity": "the wurtzite phase's static permittivity along c", "methods_and_checks": ["DFT, for one domain at 0 K, from structures that the learned potential PET-MAD proposed. Each functional has its own relaxations. Against measurements, the static permittivity of stress-free cells in r²SCAN+rVV10 had errors of −35 to +15% (9 values) in AlN and its alloys."], "members": [{"member": "-1%", "r²SCAN+rVV10": 11.49, "r²SCAN": 11.52, "PBEsol": 12.26, "LDA": 12.04}, {"member": "0%", "r²SCAN+rVV10": 12.06, "r²SCAN": 12.07, "PBEsol": 12.91, "LDA": 12.7}, {"member": "1%", "r²SCAN+rVV10": 12.75, "r²SCAN": 12.74, "PBEsol": 13.73, "LDA": 13.53}], "agreement": {"margin": 0.05, "all methods": {"on_each_member's_sign": {"agree": 3, "disagree": 0}, "on_each_pair's_order": {"agree": 3, "disagree": 0}}, "r²SCAN against r²SCAN+rVV10": {"on_each_member's_sign": {"agree": 3, "disagree": 0}, "on_each_pair's_order": {"agree": 3, "disagree": 0}, "mean_difference": 0.01, "mean_absolute_difference_as_percent_of_the_mean_size": 0.1, "mean_absolute_difference_in_changes_between_members_as_percent_of_their_mean_size": 3.2}, "PBEsol against r²SCAN+rVV10": {"on_each_member's_sign": {"agree": 3, "disagree": 0}, "on_each_pair's_order": {"agree": 3, "disagree": 0}, "mean_difference": 0.867, "mean_absolute_difference_as_percent_of_the_mean_size": 7.2, "mean_absolute_difference_in_changes_between_members_as_percent_of_their_mean_size": 16.7}, "LDA against r²SCAN+rVV10": {"on_each_member's_sign": {"agree": 3, "disagree": 0}, "on_each_pair's_order": {"agree": 3, "disagree": 0}, "mean_difference": 0.657, "mean_absolute_difference_as_percent_of_the_mean_size": 5.4, "mean_absolute_difference_in_changes_between_members_as_percent_of_their_mean_size": 18.3}}}, {"quantity": "the wurtzite phase's e33, in C/m²", "methods_and_checks": ["DFT, for one domain at 0 K, from structures that the learned potential PET-MAD proposed. Each functional has its own relaxations. Against measurements, the constants e of stress-free cells in r²SCAN+rVV10 had errors of −13 to +24% (14 values) in AlN and its alloys."], "members": [{"member": "-1%", "r²SCAN+rVV10": 1.93, "r²SCAN": 1.86, "PBEsol": 2.02, "LDA": 2.14}, {"member": "0%", "r²SCAN+rVV10": 2.24, "r²SCAN": 2.16, "PBEsol": 2.37, "LDA": 2.5}, {"member": "1%", "r²SCAN+rVV10": 2.58, "r²SCAN": 2.49, "PBEsol": 2.75, "LDA": 2.89}], "agreement": {"margin": 0.015, "all methods": {"on_each_member's_sign": {"agree": 3, "disagree": 0}, "on_each_pair's_order": {"agree": 3, "disagree": 0}}, "r²SCAN against r²SCAN+rVV10": {"on_each_member's_sign": {"agree": 3, "disagree": 0}, "on_each_pair's_order": {"agree": 3, "disagree": 0}, "mean_difference": -0.08, "mean_absolute_difference_as_percent_of_the_mean_size": 3.6, "mean_absolute_difference_in_changes_between_members_as_percent_of_their_mean_size": 3.1}, "PBEsol against r²SCAN+rVV10": {"on_each_member's_sign": {"agree": 3, "disagree": 0}, "on_each_pair's_order": {"agree": 3, "disagree": 0}, "mean_difference": 0.13, "mean_absolute_difference_as_percent_of_the_mean_size": 5.8, "mean_absolute_difference_in_changes_between_members_as_percent_of_their_mean_size": 12.3}, "LDA against r²SCAN+rVV10": {"on_each_member's_sign": {"agree": 3, "disagree": 0}, "on_each_pair's_order": {"agree": 3, "disagree": 0}, "mean_difference": 0.26, "mean_absolute_difference_as_percent_of_the_mean_size": 11.6, "mean_absolute_difference_in_changes_between_members_as_percent_of_their_mean_size": 15.4}}}, {"quantity": "the wurtzite phase's d33 with its plane clamped, in pm/V", "methods_and_checks": ["DFT, for one domain at 0 K, from structures that the learned potential PET-MAD proposed. Each functional has its own relaxations. Against measurements, the constants d of stress-free cells in r²SCAN+rVV10 had errors of −22 to +28% (9 values) in AlN and its alloys."], "members": [{"member": "-1%", "r²SCAN+rVV10": 7.18, "r²SCAN": 6.85, "PBEsol": 8.24, "LDA": 8.5}, {"member": "0%", "r²SCAN+rVV10": 9.29, "r²SCAN": 8.86, "PBEsol": 10.88, "LDA": 11.24}, {"member": "1%", "r²SCAN+rVV10": 11.95, "r²SCAN": 11.39, "PBEsol": 14.41, "LDA": 14.9}], "agreement": {"margin": 0.05, "all methods": {"on_each_member's_sign": {"agree": 3, "disagree": 0}, "on_each_pair's_order": {"agree": 3, "disagree": 0}}, "r²SCAN against r²SCAN+rVV10": {"on_each_member's_sign": {"agree": 3, "disagree": 0}, "on_each_pair's_order": {"agree": 3, "disagree": 0}, "mean_difference": -0.44, "mean_absolute_difference_as_percent_of_the_mean_size": 4.6, "mean_absolute_difference_in_changes_between_members_as_percent_of_their_mean_size": 4.8}, "PBEsol against r²SCAN+rVV10": {"on_each_member's_sign": {"agree": 3, "disagree": 0}, "on_each_pair's_order": {"agree": 3, "disagree": 0}, "mean_difference": 1.7, "mean_absolute_difference_as_percent_of_the_mean_size": 18.0, "mean_absolute_difference_in_changes_between_members_as_percent_of_their_mean_size": 29.4}, "LDA against r²SCAN+rVV10": {"on_each_member's_sign": {"agree": 3, "disagree": 0}, "on_each_pair's_order": {"agree": 3, "disagree": 0}, "mean_difference": 2.07, "mean_absolute_difference_as_percent_of_the_mean_size": 21.9, "mean_absolute_difference_in_changes_between_members_as_percent_of_their_mean_size": 34.2}}}, {"quantity": "the wurtzite phase's thickness coupling kt², in %", "methods_and_checks": ["DFT, for one domain at 0 K, from structures that the learned potential PET-MAD proposed. Each functional has its own relaxations. Against measurements, the coupling of stress-free cells in r²SCAN+rVV10 had errors of −4 to +94% (7 values) in AlN and its alloys."], "members": [{"member": "-1%", "r²SCAN+rVV10": 12.0, "r²SCAN": 11.1, "PBEsol": 13.3, "LDA": 14.6}, {"member": "0%", "r²SCAN+rVV10": 16.3, "r²SCAN": 15.2, "PBEsol": 18.4, "LDA": 20.0}, {"member": "1%", "r²SCAN+rVV10": 21.4, "r²SCAN": 20.1, "PBEsol": 24.6, "LDA": 26.5}], "agreement": {"margin": 0.15, "all methods": {"on_each_member's_sign": {"agree": 3, "disagree": 0}, "on_each_pair's_order": {"agree": 3, "disagree": 0}}, "r²SCAN against r²SCAN+rVV10": {"on_each_member's_sign": {"agree": 3, "disagree": 0}, "on_each_pair's_order": {"agree": 3, "disagree": 0}, "mean_difference": -1.1, "mean_absolute_difference_as_percent_of_the_mean_size": 6.6, "mean_absolute_difference_in_changes_between_members_as_percent_of_their_mean_size": 4.3}, "PBEsol against r²SCAN+rVV10": {"on_each_member's_sign": {"agree": 3, "disagree": 0}, "on_each_pair's_order": {"agree": 3, "disagree": 0}, "mean_difference": 2.2, "mean_absolute_difference_as_percent_of_the_mean_size": 13.3, "mean_absolute_difference_in_changes_between_members_as_percent_of_their_mean_size": 20.2}, "LDA against r²SCAN+rVV10": {"on_each_member's_sign": {"agree": 3, "disagree": 0}, "on_each_pair's_order": {"agree": 3, "disagree": 0}, "mean_difference": 3.8, "mean_absolute_difference_as_percent_of_the_mean_size": 22.9, "mean_absolute_difference_in_changes_between_members_as_percent_of_their_mean_size": 26.6}}}, {"quantity": "the wurtzite phase's C33, in GPa", "methods_and_checks": ["DFT, for one domain at 0 K, from structures that the learned potential PET-MAD proposed. Each functional has its own relaxations. Against measurements, the stiffness of stress-free cells in r²SCAN+rVV10 had errors of −16 to +14% (19 values) in AlN and its alloys."], "members": [{"member": "-1%", "r²SCAN+rVV10": 269.0, "r²SCAN": 271.0, "PBEsol": 245.0, "LDA": 252.0}, {"member": "0%", "r²SCAN+rVV10": 242.0, "r²SCAN": 244.0, "PBEsol": 218.0, "LDA": 222.0}, {"member": "1%", "r²SCAN+rVV10": 216.0, "r²SCAN": 219.0, "PBEsol": 191.0, "LDA": 194.0}], "agreement": {"margin": 1.5, "all methods": {"on_each_member's_sign": {"agree": 3, "disagree": 0}, "on_each_pair's_order": {"agree": 3, "disagree": 0}}, "r²SCAN against r²SCAN+rVV10": {"on_each_member's_sign": {"agree": 3, "disagree": 0}, "on_each_pair's_order": {"agree": 3, "disagree": 0}, "mean_difference": 2.33, "mean_absolute_difference_as_percent_of_the_mean_size": 1.0, "mean_absolute_difference_in_changes_between_members_as_percent_of_their_mean_size": 1.9}, "PBEsol against r²SCAN+rVV10": {"on_each_member's_sign": {"agree": 3, "disagree": 0}, "on_each_pair's_order": {"agree": 3, "disagree": 0}, "mean_difference": -24.3, "mean_absolute_difference_as_percent_of_the_mean_size": 10.0, "mean_absolute_difference_in_changes_between_members_as_percent_of_their_mean_size": 1.9}, "LDA against r²SCAN+rVV10": {"on_each_member's_sign": {"agree": 3, "disagree": 0}, "on_each_pair's_order": {"agree": 3, "disagree": 0}, "mean_difference": -19.7, "mean_absolute_difference_as_percent_of_the_mean_size": 8.1, "mean_absolute_difference_in_changes_between_members_as_percent_of_their_mean_size": 9.4}}}]}